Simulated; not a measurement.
{"formula": "Mg2Ga7", "space_group": "P-31m", "property": "plasma frequency and Fermi velocity", "method": {"name": "r²SCAN", "program": "The DFT code and BoltzTraP2 26.3.1", "known_error": "In our tests on 28 metals, its plasma frequencies missed the measured ones by 13% in the median and were mostly too high, most of all in the magnets Fe and FeSn, at 1.7 and 2.6 times the measured."}, "notes": ["BoltzTraP2 interpolated the bands from 1056 irreducible k-points. The sums over the Fermi surface are at 300 K, without spin–orbit coupling. The plasma frequency is Drude's, unscreened. All electrons are taken to have one mean free path λ, which isn't calculated. Correlations that make electrons heavier are left out."], "values": {"plasma_frequency_eV": 7.94, "rms_fermi_velocity_1e5_m_per_s": 12.1, "resistivity_times_mean_free_path_1e-16_ohm_m2": 9.93, "lowest_plasma_frequency_eV": 6.13, "highest_plasma_frequency_eV": 8.7, "resistivity_times_mean_free_path_along_best_axis_1e-16_ohm_m2": 8.49, "resistivity_times_mean_free_path_along_worst_axis_1e-16_ohm_m2": 15.1}, "structure": {"cell": {"a": 5.647, "c": 6.11}, "sites": [["Mg", "2c", "1/3", "2/3", 0], ["Ga", "1a", 0, 0, 0], ["Ga", "6k", 0.3247, 0, 0.3438]], "relaxed_in": "r²SCAN", "starting_structure": "a calculated one from the Alexandria database"}, "ground_state": {"method": "r²SCAN", "program": "dft", "energy_above_hull_meV_per_atom": 127, "magnetic_order": "none"}, "notes_on_the_results": {"notes": ["The plasma frequency is 8.70 eV in the ab plane and 6.13 along c, with a root mean square of 7.94. On their own k-mesh, these sums have 0.31 states per eV and atom at the Fermi level.", "The resistivity times λ is 8.49 × 10⁻¹⁶ Ω m² in the ab plane and 15.1 along c, with a harmonic mean of 9.93."]}, "run_times": {"this_property": ["r²SCAN single point with band energies (9 atoms, 7×7×7 k-mesh, bands at 65 k-points): 12 s on 4 vCPUs (AMD EPYC).", "r²SCAN single point with band energies, 6 runs (9 atoms, 7×7×7 k-mesh): from 8 s to 34 s (both of those: bands at 320 k-points) on 16 vCPUs, summing to 94 s.", "BoltzTraP2, band interpolation and Boltzmann transport, 4 runs (9 atoms, 7 bands): from 13 s (168 irreducible k-points) to 18 s (1,056 irreducible k-points) on 4 vCPUs (AMD EPYC), summing to 62 s.", "Together these used 30 vCPU-minutes."]}}